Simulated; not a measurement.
{"formula": "SnS2", "space_group": "P-3m1", "property": "a first look at the phonon spectrum and its stability", "method": {"name": "harmonic phonons in a learned potential, starting from the crystal as relaxed in r²SCAN+rVV10", "program": "the learned potential PET-MAD", "settings": {"potential": "PET-MAD"}, "run_in": "PET-MAD", "by_quantity": ["standard entropy: PET-MAD, harmonic, on a structure that the potential relaxed and DFT didn't, at 298 K", "heat capacity: PET-MAD, harmonic, at constant volume, on a structure that the potential relaxed and DFT didn't, at 298 K", "highest phonon at Γ without LO–TO splitting: PET-MAD, harmonic, on a structure that the potential relaxed and DFT didn't"], "in_general": "The potential, and not DFT, relaxes the crystal. Force constants come from moving each atom in a supercell. A potential has no electric fields or spins, so the LO–TO splitting is missing. In PET-MAD, 14 of 217 non-magnetic crystals known at room temperature have imaginary modes, and nine in ten of the stable ones' entropies lie within 8% of measured ones (CRC Handbook; Robie and Hemingway, 1995). The potential gives the forces, and no DFT is run. Our own scripts relax the crystal, and find the force constants and frequencies at the calculated wavevectors. phonopy interpolates, and the scripts sum over its modes.", "caveats": ["The potential has no electric fields, so a polar insulator's LO–TO splitting is missing, and the top of its spectrum may be too low. PET-MAD learned no dispersion forces, so the low modes that move whole layers, chains or molecules are unsure."]}, "notes": ["Dispersion: every mode's frequency in cm⁻¹ along three lines from Γ, in the reciprocal axes of the conventional cell, up to the wave that doubles the primitive cell. A point with * is interpolated."], "caution": "Some of these results are doubtful; see the notes after them.", "values": {"has_no_imaginary_phonon_by_a_learned_potential": true, "lowest_optical_phonon_at_Γ_(negative_if_imaginary)_by_a_learned_potential_in_cm⁻¹": 193, "highest_phonon_at_Γ_without_the_LO_shift_by_a_learned_potential_in_cm⁻¹": 356, "lowest_phonon_among_the_waves_that_double_the_cell_(negative_if_imaginary)_by_a_learned_potential_in_cm⁻¹": 17, "most_imaginary_phonon_(negative_or_0_if_there_is_none)_by_a_learned_potential_in_cm⁻¹": 0, "top_of_the_phonon_spectrum_by_a_learned_potential_in_cm⁻¹": 370, "mean_phonon_frequency_by_a_learned_potential_in_cm⁻¹": 208, "ratio_of_the_lowest_phonon_gap's_upper_edge_to_its_lower_(1_if_there_is_no_gap)_by_a_learned_potential": 1.05, "zero-point_energy_by_a_learned_potential_in_meV_per_atom": 38.7, "vibrational_entropy_at_298_K_by_a_learned_potential_in_J/(K·mol_of_atoms)": 29.7, "harmonic_heat_capacity_at_298_K_by_a_learned_potential_in_J/(K·mol_of_atoms)": 22.7}, "structure": {"cell": {"a": 3.661, "c": 5.965}, "sites": [["Sn", "1a", 0, 0, 0], ["S", "2d", "1/3", "2/3", 0.2455]], "relaxed_in": "r²SCAN+rVV10", "starting_structure": "a measured one from the Crystallography Open Database"}, "notes_on_the_results": {"notes": ["Harmonic phonons in the learned potential PET-MAD, which learned r²SCAN, from moving each atom in a supercell at least 17 Å across. The potential itself relaxed the crystal, to 24.52 Å³ per atom (with c 6% longer than in r²SCAN+rVV10), and every value here is for that structure, which DFT didn't relax. The potential has no electric fields, so a polar insulator's LO–TO splitting is missing, and the top of its spectrum may be too low. PET-MAD learned no dispersion forces, so the low modes that move whole layers, chains or molecules are unsure.", "Structure as PET-MAD, and not DFT, relaxed it: {\"group\": \"P-3m1\", \"cell\": {\"a\": 3.672, \"c\": 6.3}, \"sites\": [[\"Sn\", \"1a\", 0, 0, 0], [\"S\", \"2d\", \"1/3\", \"2/3\", 0.2327]]} Neighbours: Sn has 6 S at 2.58 Å [SnS₆ octahedron]. S has 3 Sn at 2.58 Å. The shortest Sn–Sn distance is 3.67 Å.", "Stability: no mode is imaginary at the wavevectors that were calculated. Between them the interpolation dips to 8i cm⁻¹ in a few modes, which is probably its own error.", "At Γ the optical modes are at 193 (×2), 204 (×2), 314 and 356 cm⁻¹. The whole spectrum's top is 370 cm⁻¹.", "On the zone's boundary, where a wave doubles the cell, the lowest mode at each point is 17 cm⁻¹ at A, 76 cm⁻¹ at L and 77 cm⁻¹ at M. The softest has 66% of its kinetic energy on Sn and 34% on S, and moves the atoms mostly perpendicular to c.", "Branches, with each element's share of their kinetic energy: 3 from 0 to 169 cm⁻¹ (78% Sn, 22% S); 6 from 178 to 370 cm⁻¹ (89% S, 11% Sn). The gap between them is 9 cm⁻¹ wide, and the frequency of its upper edge is 1.05 times that of its lower edge.", "The mean frequency is 208 cm⁻¹. By element it is 135 for Sn and 244 for S. At 298 K the root-mean-square displacement along one axis, averaged over all directions, is 0.152 Å for Sn and 0.153 Å for S. No displacement here counts as a value, and each may be far off, since they rest on the longest waves, which the interpolation makes too soft.", "The zero-point energy is 38.7 meV per atom, and the vibrational free energy, with it, is −7 meV per atom at 298 K, −129 at 600 K and −348 at 1000 K. At 298 K the entropy is 29.7 and the heat capacity at constant volume 22.7 J/(K·mol of atoms), which is 91% of 3R. These leave out anharmonicity, thermal expansion and any part of the electrons or spins.", "Along (ζ, 0, 0), ζ = 0: 0 (×3), 193 (×2), 204 (×2), 314, 356; ζ = 1/8*: 11, 39, 68, 186, 214, 217, 263, 315, 338; ζ = 1/4*: 44, 70, 125, 181, 231, 251, 291, 304, 324; ζ = 3/8*: 69, 89, 161, 179, 241, 261, 280, 299, 316; ζ = 1/2: 77, 97, 169, 178, 245, 255, 289, 301, 313.", "Along (ζ, ζ, 0), ζ = 0: as above; ζ = 1/6: 52, 90, 131, 203, 223, 255, 293, 303, 313; ζ = 1/4*: 73, 117, 151, 220, 244, 252, 286, 301, 302; ζ = 1/3: 75, 141 (×2), 244, 249 (×2), 279, 300 (×2); ζ = 1/2: 77, 97, 169, 178, 245, 255, 289, 301, 313.", "Along (0, 0, ζ), ζ = 0: as above; ζ = 1/8*: 7i (×2), 14, 191 (×2), 207 (×2), 314, 358; ζ = 1/4*: 6i (×2), 25, 190 (×2), 210 (×2), 314, 363; ζ = 3/8*: 13 (×2), 30, 188 (×2), 209 (×2), 314, 368; ζ = 1/2: 17 (×2), 32, 188 (×2), 208 (×2), 313, 370."], "on_the_method": {"caveats": ["Stability: no mode is imaginary at the wavevectors that were calculated. Between them the interpolation dips to 8i cm⁻¹ in a few modes, which is probably its own error."]}}, "run_times": {"this_calculation": ["The learned potential PET-MAD, relaxation, and finite-displacement phonons in a supercell (216 atoms, 18 displacements): 19 s on 4 vCPUs (AMD EPYC).", "phonopy, phonon spectrum and thermal properties from given force constants (3 atoms): 2 s on 4 vCPUs (AMD EPYC).", "phonopy, phonon dispersion from given force constants (3 atoms): 2 s on 4 vCPUs (AMD EPYC).", "Together these used 92 vCPU-seconds."]}}